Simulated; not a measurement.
{"formula": "InGa2Al", "space_group": "P4/mmm", "property": "plasma frequency and Fermi velocity", "method": {"name": "r²SCAN", "program": "The DFT code and BoltzTraP2 26.3.1", "known_error": "In our tests on 28 metals, its plasma frequencies missed the measured ones by 13% in the median and were mostly too high, most of all in the magnets Fe and FeSn, at 1.7 and 2.6 times the measured."}, "notes": ["BoltzTraP2 interpolated the bands from 4048 irreducible k-points. The sums over the Fermi surface are at 300 K, without spin–orbit coupling. The plasma frequency is Drude's, unscreened. All electrons are taken to have one mean free path λ, which isn't calculated. Correlations that make electrons heavier are left out."], "structure": {"cell": {"a": 3.031, "c": 8.491}, "sites": [["In", "1a", 0, 0, 0], ["Ga", "2h", 0.5, 0.5, 0.2826], ["Al", "1b", 0, 0, 0.5]], "relaxed_in": "r²SCAN", "starting_structure": "a calculated one from the Alexandria database"}, "values": {"plasma_frequency_eV": 10.67, "rms_fermi_velocity_1e5_m_per_s": 14.6, "resistivity_times_mean_free_path_1e-16_ohm_m2": 6.55, "lowest_plasma_frequency_eV": 10.37, "highest_plasma_frequency_eV": 10.82, "resistivity_times_mean_free_path_along_best_axis_1e-16_ohm_m2": 6.39, "resistivity_times_mean_free_path_along_worst_axis_1e-16_ohm_m2": 6.89}, "ground_state": {"method": "r²SCAN", "program": "dft", "energy_above_hull_meV_per_atom": 119, "magnetic_order": "none"}, "notes_on_the_results": {"notes": ["The plasma frequency is 10.82 eV in the ab plane and 10.37 along c, with a root mean square of 10.67. On their own k-mesh, these sums have 0.40 states per eV and atom at the Fermi level.", "The resistivity times λ is 6.39 × 10⁻¹⁶ Ω m² in the ab plane and 6.89 along c, with a harmonic mean of 6.55."]}, "run_times": {"this_property": ["r²SCAN single point with band energies, 7 runs (4 atoms, 588 k-points): from 6 s (bands at 105 k-points) to 15 s (bands at 594 k-points) on 4 vCPUs (AMD EPYC), summing to 68 s.", "r²SCAN single point with band energies, 3 runs (4 atoms, 588 k-points): from 9 s (bands at 1,536 k-points) to 12 s (bands at 2,024 k-points) on 16 vCPUs (AMD EPYC), summing to 30 s.", "BoltzTraP2, band interpolation and Boltzmann transport, 4 runs (4 atoms, 6 bands): from 16 s (594 irreducible k-points) to 30 s (1,536 irreducible k-points) on 4 vCPUs (Intel Xeon), summing to 84 s.", "BoltzTraP2, band interpolation and Boltzmann transport (4 atoms, 6 bands, 4,048 irreducible k-points): 1.8 min on 32 vCPUs (AMD EPYC).", "Together these used 76 vCPU-minutes."]}}